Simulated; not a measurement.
{"formula": "Y4MgRu2Ag", "space_group": "R-3m", "property": "electric field gradients and quadrupole couplings", "method": {"name": "r²SCAN", "program": "dft", "known_error": "In our tests on 74 crystals, 83 quadrupole couplings of various elements lay typically 10% from the measured ones, and within 25% four times in five, though small ones can be far off."}, "notes": ["The gradients are for atoms at rest. Vzz is the tensor's principal value of largest size. A coupling is the size of eQVzz/h, for the isotope's tabulated quadrupole moment Q (Stone, IAEA, INDC(NDS)-0833, 2021). A site's number counts its element's sites in the structure's order."], "caution": "Some of these results are doubtful; see the notes after them.", "values": {"sites": {"Y1": {"Vzz_1e21_V_per_m2": 1.09, "asymmetry": 0.0}, "Y2": {"Vzz_1e21_V_per_m2": -1.32, "asymmetry": 0.0}, "Mg": {"Vzz_1e21_V_per_m2": -0.14, "asymmetry": 0.0, "Vzz_axis": "along c (towards a neighbouring Y)", "isotope": "25Mg", "quadrupole_coupling_size_MHz": 0.689, "highest_NQR_line_MHz": 0.207}, "Ru": {"Vzz_1e21_V_per_m2": null}, "Ag": {"Vzz_1e21_V_per_m2": 0.72, "asymmetry": 0.0}}}, "structure": {"cell": {"a": 4.982, "c": 24.435}, "sites": [["Y", "6c", 0, 0, 0.1269], ["Y", "6c", 0, 0, 0.3769], ["Mg", "3a", 0, 0, 0], ["Ru", "6c", 0, 0, 0.2523], ["Ag", "3b", 0, 0, 0.5]], "relaxed_in": "r²SCAN", "starting_structure": "a calculated one from the Alexandria database"}, "ground_state": {"method": "r²SCAN", "program": "dft", "energy_above_hull_meV_per_atom": 71, "magnetic_order": "none"}, "notes_on_the_results": {"notes": ["In 10²¹ V/m², Vzz comes out as −0.13 (asymmetry 0.00) at Ru. That isn't given as a value, since it changes much with the k-points.", "At Mg, a coarser mesh of k-points changes the gradient by 10%.", "At Y1, Y2 and Ag, a coarser mesh of k-points may change the gradient by up to a quarter, or by 0.04 × 10²¹ V/m² where it is small."]}, "run_times": {"this_property": ["r²SCAN single point with electric field gradients, 2 runs (8 atoms): 7 s (1,323 k-points) and 15 s (2,704 k-points) on 16 vCPUs (AMD EPYC)."]}}